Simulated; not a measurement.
{"formula": "Ba3Gd2O5Br2", "space_group": "I4/mmm", "property": "relaxed structure and formation energy", "method": {"name": "r²SCAN", "program": "our DFT code", "known_error": "On oxides and halides in our tests, it missed measured formation enthalpies by 0.07 eV per atom and volumes by 1% on average. Its competing phases and elements may have used any of our builds. Put on one zero, their energies agreed within 0.13 meV per atom in nine of ten, but about one magnetic run in fifty ended in another state."}, "notes": ["A learned potential took the relaxation's first steps, and DFT finished it. No distortion of lower symmetry was looked for, except any that an order of spins or orbitals brings, so the crystal may be unstable against one.", "The hull is built from a list of measured and predicted phases of these elements, in the same method. Most of those were relaxed by a learned potential and then loosely by DFT, which in a few left the potential's cell as it was.", "A label such as Ba1 counts that element's sites, in the structure's order.", "Our list of phases has no other structure of this formula, so none was compared.", "Its gap is called direct or indirect in the zone of the magnetic cell, which is twice as large as the crystal's primitive cell and folds its bands.", "The gap in r²SCAN is typically 20 to 30% too narrow, by our tests.", "r²SCAN can choose the wrong magnetic order, or give one to a crystal that really has none."], "structure": {"cell": {"a": 4.494, "c": 25.901}, "sites": [["Ba", "2a", 0, 0, 0], ["Ba", "4e", 0, 0, 0.1564], ["Gd", "4e", 0, 0, 0.4166], ["O", "2b", 0, 0, 0.5], ["O", "8g", 0, 0.5, 0.0943], ["Br", "4e", 0, 0, 0.2944]], "relaxed_in": "r²SCAN", "before_relaxation": {"source": "a calculated one, made by putting other elements into a structure from the Materials Project or the Crystallography Open Database and relaxing it with the learned potential PET-OMat", "space_group": "I4/mmm", "cell": {"a": 4.529, "c": 26.296}, "sites": [["Ba", "2a", 0, 0, 0], ["Ba", "4e", 0, 0, 0.1557], ["Gd", "4e", 0, 0, 0.4173], ["O", "2b", 0, 0, 0.5], ["O", "8g", 0, 0.5, 0.0935], ["Br", "4e", 0, 0, 0.2955]]}}, "values": {"formation_energy_eV_per_atom": -3.142, "energy_above_hull_meV_per_atom": 24, "cohesive_energy_eV_per_atom": 5.73, "band_gap_eV": 3.79, "gap_is_direct": true, "least_direct_gap_eV": 3.79, "density_g_per_cm3": 6.13, "volume_Å3_per_atom": 21.8, "magnetic_order": "antiferromagnetic", "kind_of_order_is_decided_in_this_method": true, "net_moment_μB_per_formula_unit": 0.0, "dimensions_of_bonding": 3, "is_polar": false, "nearest_neighbours_Å": {"Gd–O": 2.16, "Ba–O": 2.76, "Gd–Br": 3.17}, "neighbours": {"Ba1": "12 O (4 at 3.18 and 8 at 3.32 Å) [BaO₁₂ cuboctahedron]", "Ba2": "4 O at 2.76 Å and 5 Br (4 at 3.42 and 1 at 3.57 Å)", "Gd": "5 O (1 at 2.16 and 4 at 2.26 Å) and 1 Br at 3.17 Å [GdO₅Br octahedron, uneven bonds, angles 83 to 97°]", "O1": "2 Gd at 2.16 Å (180° apart) and 4 Ba at 3.18 Å", "O2": "2 Gd at 2.26 Å (166° apart) and 4 Ba (2 at 2.76 and 2 at 3.32 Å)", "Br": "1 Gd at 3.17 Å and 5 Ba (4 at 3.42 and 1 at 3.57 Å)"}, "shortest_distances_of_other_pairs_Å": {"Ba–Gd": 3.7}, "lowest_mixture_of_other_formulas": [{"formula": "BaGd2O4", "space_group": "Pnma", "share_of_atoms": 0.583, "formation_energy_eV_per_atom": -3.479, "structure_is_from": "the Materials Project"}, {"formula": "Ba2OBr2", "space_group": "Ibam", "share_of_atoms": 0.417, "formation_energy_eV_per_atom": -2.729, "structure_is_from": "the Materials Project"}], "energy_above_that_mixture_meV_per_atom": 24}, "repeats": [{"of": "relaxation and ground state", "report": ["VASP relaxed Ba₃Gd₂O₅Br₂ again in r²SCAN, from our DFT code's structure but with its own starting spins, with VASP's own PAW files and energies of the elements. Our DFT code's values are in brackets.", "It has space group I4/mmm, with a = 4.493 Å (4.494 Å), c = 25.901 Å (25.901 Å), and no atom shifted by more than 0.002 Å within the cell.", "Formation energy: −3.151 eV per atom (−3.142).", "Volume: 21.79 Å³ per atom (21.80).", "Gap: 3.60 eV (3.79).", "Net moment: 0.00 μB per formula unit (0.00).", "Largest site moment: 6.80 μB (6.79).", "Magnetism: antiferromagnetic, with no net moment. Spins are opposed in all of the Gd–Gd pairs at 4.32 Å and in none at 4.49 Å. The spins form alternating (001) layers, 4.3 to 8.6 Å apart. The pairs that O bridges at over 140° are Gd–O–Gd at 4.32 Å (180°), all opposed; and Gd–O–Gd at 4.49 Å (166°), all parallel. The moments within atomic spheres, whose radii are about 0.4 of each atom's shortest bond and so grow with it, are Gd ±6.80 μB.", "No state is clearly lower than this one, of those found from eight collinear starts. On the structure relaxed from parallel spins, rougher runs with fewer k-points give the states these energies in meV per Gd, by the share of Gd–Gd pairs that are opposed: all at 4.32 Å, all at 4.49 Å and half at 9.20 Å, −2.3; none at 4.32 Å, all at 4.49 Å and half at 9.20 Å, −1.9; all at 4.32 Å, half at 4.49 Å and half at 9.20 Å, −1.6; all at 4.32 Å, none at 4.49 Å and none at 9.20 Å, −1.5; this order (all at 4.32 Å, none at 4.49 Å and all at 9.20 Å), −0.7; parallel, 0. With the full k-points, and relaxed only where that promised a gain, this state lies 0.7 meV per Gd below parallel spins. Relaxing this order promised next to no gain, so its structure is the one to which the parallel start relaxed. The list leaves out further states, from −1.0 up."], "run_times": {"this_calculation": ["The learned potential PET-OMat, finite-difference Hessian to precondition DFT's relaxation (12 atoms): 11 s on 4 vCPUs (Intel Xeon)."]}}], "notes_on_the_results": {"notes": ["Through its 12 O, Ba1 shares faces with 6 Ba and 8 Gd, and corners with 12 Ba. Through its 4 O and 5 Br, Ba2 shares faces with 5 Ba and 4 Gd, edges with 4 Ba, and corners with 8 Ba and 1 Gd. Through its 5 O and 1 Br, Gd shares faces with 8 Ba, and corners with 1 Ba and 5 Gd (Gd–O–Gd 166 to 180°).", "The formation energy is relative to bcc Ba, ferromagnetic hcp Gd, O₂ molecules and solid Br₂."]}, "run_times": {"relaxation_and_ground_state": ["Our DFT code, r²SCAN single point, 11 runs (spin-polarised): from 10 s (12 atoms, 25 k-points, light settings) to 31 s (24 atoms, 18 k-points, light settings) on 4 vCPUs (Intel Xeon), summing to 3.2 min.", "Our DFT code, r²SCAN single point, 3 runs (24 atoms, spin-polarised): from 11 s (36 k-points, light settings) to 24 s (72 k-points) on 16 vCPUs (Intel Xeon), summing to 53 s.", "Our DFT code, r²SCAN relaxation (12 atoms, 49 k-points, spin-polarised, 6 steps): 14 s on 16 vCPUs (Intel Xeon).", "Our DFT code, r²SCAN single point with band energies, 6 runs (24 atoms, 72 k-points, spin-polarised): from 26 s (bands at 7 k-points) to 60 s (bands at 39 k-points) on 16 vCPUs (Intel Xeon), summing to 3.5 min.", "Together these used 87 vCPU-minutes."]}}